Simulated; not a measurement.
{"formula": "Lu2Ti2O7", "space_group": "C2/m", "property": "effective masses", "method": {"name": "r²SCAN without spin–orbit coupling or phonons, as the bare bands' conductivity masses, averaged over each edge's carriers at 300 K", "program": "The DFT code and BoltzTraP2 26.3.1"}, "notes": ["A carrier's mass is the harmonic mean over directions.", "The distance to the next band is the least at one k-point, among the states within 0.1 eV of the edge.", "r²SCAN puts lutetium's filled 4f level too high, so it may form the valence top here or mix into it, where a real crystal's doesn't.", "Coordinates of k are in the reciprocal axes of the conventional cell.", "The remaining notes are on the crystal's structure and ground state.", "In a wide-gap oxide of Ti, V, Nb, Ta, Mo or W, the gap in r²SCAN is typically 0 to 15% below the measured edge of absorption, by our tests."], "caution": "Some of these results are doubtful; see the notes after them.", "values": {"electron_mass_mₑ": 6.5, "electron_masses_by_direction_mₑ": {"at 28° from a": 3.5, "at 28° from the normal to the ab plane": 9.5, "along b": 14}, "electron_density_of_states_mass_mₑ": 10, "effective_density_of_conduction_states_at_300_K_per_cm3": 8.1e+20, "conduction_bottom_at": "near k = (0.39, 0, −0.17)", "distance_to_the_next_conduction_band_eV": 0.0, "hole_mass_mₑ": 1.8, "hole_masses_by_direction_mₑ": {"at 37° from a": 1.0, "at 37° from the normal to the ab plane": 2.0, "along b": 3.9}, "hole_density_of_states_mass_mₑ": 2.1, "effective_density_of_valence_states_at_300_K_per_cm3": 7.6e+19, "valence_top_at": "zone-boundary point k = (0, 1, 0.5)", "distance_to_the_next_valence_band_eV": 0.25}, "structure": {"cell": {"a": 6.604, "b": 9.221, "c": 5.217, "beta": 100.91}, "sites": [["Lu", "4g", 0, 0.3115, 0], ["Ti", "4i", 0.2488, 0, 0.3995], ["O", "2c", 0, 0, 0.5], ["O", "4i", 0.4271, 0, 0.7246], ["O", "8j", 0.2315, 0.1658, 0.2053]], "relaxed_in": "r²SCAN", "starting_structure": "a calculated one from the Alexandria database"}, "ground_state": {"method": "r²SCAN", "program": "dft", "energy_above_hull_meV_per_atom": 21, "magnetic_order": "none"}, "notes_on_the_results": {"notes": ["The remaining notes are on the crystal's structure and ground state.", "The crystal lies 21 meV per atom above another structure of this formula, one built by analogy with a form of Tb₂Ti₂O₇, in space group P2_1."], "on_the_method": {"known_error": "We have no test on bands as narrow as its electrons', whose masses depend strongly on the functional, and whose real carriers often hop as small polarons, while in our tests the holes' masses of nine semiconductors were 13% off HSE06's."}}, "run_times": {"this_property": ["r²SCAN single point with band energies (11 atoms, 64 k-points, bands at 109 k-points): 16 s on 4 vCPUs (AMD EPYC).", "r²SCAN single point with band energies, 4 runs (11 atoms, 64 k-points): from 8 s (bands at 320 k-points) to 10 s (bands at 301 k-points) on 16 vCPUs (AMD EPYC), summing to 36 s.", "BoltzTraP2, band interpolation and Boltzmann transport (11 atoms, 7 bands, 550 irreducible k-points): 10 s on 4 vCPUs (AMD EPYC).", "Together these used 11 vCPU-minutes."]}}